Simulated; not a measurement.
{"formula": "SrNi2Ge", "space_group": "P6_3/mmc", "property": "surface energy and work function", "of": {"face": "(1 0 -1 1)", "terminations": ["Ge, with Ni at 0.45 Å beneath it as cut", "Ni, with Ni at 0.56 Å and Sr at 0.95 Å beneath it as cut"]}, "method": {"name": "r²SCAN on a slab", "program": "dft", "known_error": "In our r²SCAN tests, work functions were 0.2 eV too low on average and up to 0.7 (37 faces of 16 crystals), and five elements' mean surface energies within 21% of measurement; compounds' are untested."}, "notes": ["The slab has no spin, so any moment that Ni would take up at the face is left out.", "The surface stress is rough: in our test on one face of a metal, it went from 0.8 to 1.9 N/m with the mesh and the thickness.", "The cut breaks 13.2 Sr–Ni (3.28 Å), 11.0 Ni–Ge (2.39 Å), 11.0 Sr–Ge (3.53 Å) and 6.6 Ni–Ni (2.46 Å) bonds per nm², for the two new faces together.", "The slab's two sides differ, so its energy and stress are their means, and any pair of numbers is in the order of the terminations.", "The slab is bare and stoichiometric. A learned potential (PET-OMat) chose its cut and starting positions, from which r²SCAN relaxed it, with its middle held. A reconstruction may have been missed, and no other thickness was tried."], "values": {"mean_surface_energy_J_per_m2": 1.36, "work_function_eV": [3.99, 3.48], "mean_tensile_surface_stress_averaged_over_directions_N_per_m": 0.5, "outer_atoms_move_out_from_slab_middle_A": [{"Ge": -0.16}, {"Ni": -0.19}]}, "structure": {"cell": {"a": 4.096, "c": 10.477}, "sites": [["Sr", "2c", "1/3", "2/3", 0.25], ["Ni", "4f", "1/3", "2/3", 0.5325], ["Ge", "2a", 0, 0, 0]], "relaxed_in": "r²SCAN", "starting_structure": "a calculated one from the Materials Project", "slab": {"atoms": 32, "thickness_A": 13.4, "surface_cell": {"a": 4.1, "b": 11.25, "gamma": 79.5}}}, "ground_state": {"method": "r²SCAN", "program": "dft", "energy_above_hull_meV_per_atom": 1, "magnetic_order": "none"}, "notes_on_the_results": {"notes": ["Another cut of this face gives 1.36 J/m²."]}, "run_times": {"this_property": ["The learned potential PET-OMat, first guess at the structure, which DFT may not use (8 atoms): 8 s on 4 vCPUs (Intel Xeon).", "The learned potential PET-OMat, screening and relaxations of candidate slabs, 3 runs (at most 112 atoms): from 41 s (1 face) to 3.9 min (14 faces) on 16 vCPUs, summing to 5.4 min.", "r²SCAN relaxation in a fixed cell, 2 runs (cell with vacuum): 17 s (8 atoms, 81 k-points, 4 steps) and 80 s (16 atoms, 54 k-points, 5 steps) on 4 vCPUs.", "r²SCAN relaxation in a fixed cell, 4 runs (cell with vacuum): from 48 s (24 atoms, 36 k-points, 5 steps) to 2.9 min (64 atoms, 18 k-points, 5 steps) on 16 vCPUs (AMD EPYC), summing to 7.6 min.", "r²SCAN single point, 6 runs: from 12 s (8 atoms, 1,372 k-points) to 2.3 min (8 atoms, 1,400 k-points) on 4 vCPUs, summing to 8.9 min.", "r²SCAN single point, 5 runs: from 64 s (24 atoms, 84 k-points, cell with vacuum) to 2.9 min (64 atoms, 42 k-points, cell with vacuum) on 16 vCPUs (AMD EPYC), summing to 10 min.", "Together these used 6.9 vCPU-hours.", "These runs were for 6 cuts of its faces together."]}}